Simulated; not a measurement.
{"formula": "Sn3Bi4", "space_group": "P-43m", "property": "refractive index and optical absorption", "method": {"name": "r²SCAN+rVV10 by independent particles, moved to HSE06's gap, without excitons, local fields, phonons or spin–orbit coupling", "program": "dft", "known_error": "In our test on PbTe, whose gap spin–orbit coupling nearly closes, this method falsely made it a solar cell of 28% efficiency."}, "notes": ["The remaining notes are on the crystal's structure and ground state.", "Without spin–orbit coupling, the gap in r²SCAN+rVV10 of a compound of Pb, Bi or Po can be far wider than the real one, as it is in PbTe and Bi₂Te₃.", "With spin–orbit coupling a gap in r²SCAN+rVV10 is usually too narrow, so it needn't be nearer the real one than the gap without."], "caution": "Some of these results are doubtful; see the notes after them.", "values": {"refractive_index_at_long_wavelengths": 4.92, "electronic_permittivity": 24.2, "refractive_index_at_589_nm": 4.42, "abbe_number": null, "onset_of_direct_absorption_at_1_per_μm_eV": 0.46, "onset_above_band_gap_eV": 0.21, "onset_of_direct_absorption_at_10_per_μm_eV": 1.21, "direct_absorption_at_589_nm_per_μm": 55, "efficiency_of_an_ideal_solar_cell_0.5_μm_thick_by_direct_absorption_percent": 3.1}, "structure": {"cell": {"a": 6.38}, "sites": [["Sn", "3c", 0, 0.5, 0.5], ["Bi", "4e", 0.2114, 0.2114, 0.2114]], "relaxed_in": "r²SCAN+rVV10", "starting_structure": "a guess, made by putting other elements into another crystal's structure, and relaxing or resizing it with learned potentials"}, "ground_state": {"method": "r²SCAN+rVV10", "program": "dft", "energy_above_hull_meV_per_atom": 71, "magnetic_order": "none"}, "notes_on_the_results": {"notes": ["Spin–orbit coupling takes much of HSE06's gap, so this spectrum, which lacks it, may be far from the real one.", "Every transition is moved up by 0.11 eV, which makes the least direct gap 0.40 eV, as in HSE06. The band gap in HSE06 is 0.26 eV, and without phonons nothing is absorbed between the two.", "The transition across r²SCAN+rVV10's least direct gap, at Γ, is allowed: its Kane energy 2|p|²/m is 7.29 eV, as a mean over polarisations. That is summed over the 3 transitions within about 0.03 eV of the lowest.", "Up to 7 eV, the mean ε₂, smoothed by 0.1 eV, has peaks of 27 at 1.5 eV, 27 at 2.6 eV and 20 at 3.4 eV.", "Light of 589 nm lies above the direct gap, so the index there is the real part of a complex one, which we haven't tested and which can change fast with the wavelength. The index doesn't rise from 656 nm to 486, where it is 4.50 and 4.40, so it has no Abbe number.", "Sunlight (AM1.5G) offers 69.0 mA/cm² above the band gap of 0.26 eV, of which a film 500 nm thick on a mirror, with no reflection at its front, absorbs 66.0 by direct transitions. With only the radiative loss of a perfect absorber with that gap, a film's efficiency would be 3.1%.", "Spin–orbit coupling, which is left out, leaves little or no band gap, and may move the onsets too. A solar cell's efficiency could be far from this one.", "The onsets share the error of HSE06's gap. In our tests on 27 semiconductors to which it gave under 1 eV, HSE06 missed the measured gap by 0.2 eV on average.", "The remaining notes are on the crystal's structure and ground state.", "Spin–orbit coupling takes the ground state's density of states at the Fermi level from 0.00 to 0.10 per eV per atom."]}, "run_times": {"this_property": ["HSE06 single point with band energies, 2 runs (7 atoms, 54 k-points): 15 s (bands at 3 k-points) and 32 s (bands at 2 k-points) on 16 vCPUs.", "r²SCAN+rVV10 single point with independent-particle optics (7 atoms, 128 k-points, 96 bands, k·p interpolation between the k-points): 21 s on 4 vCPUs (AMD EPYC).", "r²SCAN+rVV10 single point with independent-particle optics (7 atoms, 128 k-points, 1 k-point for the optics, 11 empty bands): 11 s on 4 vCPUs (AMD EPYC).", "Together these used 15 vCPU-minutes."]}}